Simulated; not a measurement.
{"formula": "YPS", "space_group": "P4/nmm", "property": "orbital make-up of the electronic states", "method": {"name": "r²SCAN, with Löwdin's projections of the states", "program": "our DFT code", "known_error": "In our tests on 61 crystals, our DFT code and VASP agreed within 0.05 eV on a centre and 1 point on a share nine times in ten, but another choice of orbitals often changes a share by 10 to 60% of itself, and typically moves a centre by 0.1 eV, or by 0.3 for an early metal's d and 0.7 for a metal's p."}, "notes": ["Our DFT code projects the states on free atoms' orbitals, made orthogonal by Löwdin's method, and our own script averages over energy, so counts and shares are approximate.", "A shell's centre is the mean energy of the middle 80% of its filled states, over all its element's atoms, and its marks are the means around their 10% and 90% points. Its count includes its share of the bonds, so a formally empty shell has one too.", "Energies are from the Fermi level, and states are counted down to −17 eV. A shell may have gaps between its marks, so its centre is a mean and needn't be a level. Weight in a distant band can pull a mark far out, and the centre too.", "Densities of states are of both spins, and are converged to about 5%, except beside narrow peaks and in dips. Those at the Fermi level are averaged over about 0.1 eV, so beside a steep edge they take in its tail.", "The rest of the states lies in shells that aren't named, such as most elements' outer s, or in no orbital, as between the atoms. Most metals' empty p shells aren't projected on, so their neighbours' counts and shares take in part of that weight.", "The d shell of Y is wide enough to take in part of the neighbours' states, so its weight in the filled states and at the Fermi level can be too high."], "caution": "Some of these results are doubtful; see the notes after them.", "values": {"filled_shells": {"Y 4d": {"electrons_per_atom": 1.9, "centre_eV": null, "lower_mark_eV": null, "upper_mark_eV": -1.1}, "P 3p": {"electrons_per_atom": 3.5, "centre_eV": null, "lower_mark_eV": null, "upper_mark_eV": -0.8}, "S 3p": {"electrons_per_atom": 4.7, "centre_eV": -2.68, "lower_mark_eV": -4.4, "upper_mark_eV": -1.2}}, "states_at_the_fermi_level_per_eV_per_atom": 0.077, "mean_states_per_eV_per_atom_in_ranges_from_the_fermi_level": {"−1.5 to 0 eV": 0.46, "−0.3 to 0 eV": 0.099, "0 to 0.3 eV": 0.05, "0 to 1.5 eV": 0.11}, "shares_at_the_fermi_level_percent": {"P 3p": 66, "Y 4d": 8, "S 3p": 5, "the rest": 20}, "states_at_the_fermi_level_per_eV_per_atom_of_its_element": {"Y 4d": 0.019, "P 3p": 0.15, "S 3p": 0.013}}, "structure": {"origin_choice": 2, "cell": {"a": 3.702, "c": 8.498}, "sites": [["Y", "2c", 0.25, 0.25, 0.2808], ["P", "2a", 0.75, 0.25, 0], ["S", "2c", 0.25, 0.25, 0.6259]], "relaxed_in": "r²SCAN", "starting_structure": "a calculated one from the Alexandria database"}, "ground_state": {"method": "r²SCAN", "program": "our DFT code", "energy_above_hull_meV_per_atom": 62, "magnetic_order": "none"}, "notes_on_the_results": {"notes": ["Part of Y 4d lies far down, among the s bands, which pull its lower mark down to −11.7 eV, and can pull its centre too, which comes out at −3.73 eV, so neither is given as a value.", "Part of P 3p lies far down, among the s bands, which pull its lower mark down to −7.6 eV, and can pull its centre too, which comes out at −3.05 eV, so neither is given as a value.", "Averaged over about 0.1 eV, the curve that gives the ranges' means has 0.030 at its own Fermi level, so the figures at the Fermi level depend much on how the states are smeared and sampled.", "Within 1.5 eV of the Fermi level the density of states, per eV and atom and averaged over about 0.1 eV, is highest (0.82) at −1.40 eV. Within 1.5 eV of the Fermi level it is lowest (0.030) at the Fermi level.", "The remaining notes are on the crystal's structure and ground state.", "The crystal lies 62 meV per atom above another structure of this formula, one from the Materials Project in space group Pnma."]}, "run_times": {"this_property": ["Our DFT code, r²SCAN single point with density of states (6 atoms, 256 k-points, 2,592-point k-mesh for the density of states): 29 s on 4 vCPUs (Intel Xeon)."]}}